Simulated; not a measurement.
{"material": "P-42₁c Pd₄Se(110) on P4₂/mnm TaO₂(100)", "family": "joints between two conductors", "design": {"substrate": "TaO2", "film": "Pd4Se", "fit": 1}, "method": "One abrupt interface between two stoichiometric slabs in vacuum, at 0 K, with the film strained to the substrate. Indices are on the axes of each space group's standard setting. Each crystal was relaxed beforehand in r²SCAN+rVV10 in VASP. The learned potential PET-MAD ranked its faces and endings, and with D3 chose the arrangement, and but for magnetic metals and some other magnets set the film's thinning and inner displacements and each slab's far face, which DFT holds as they are. r²SCAN+rVV10 in our DFT code (PAW, 480 eV, dipole correction) relaxed up to 6 Å on each side of the interface, and the same atoms of each slab alone, for up to three pairs of endings. The values are those of the pair with the highest work of separation less the cost of its two cuts, which is the potential's less what the bare slabs gain in DFT.", "check_against_measurements": {"summary": "The works were compared with published values for 30 pairs. The 6 pairs of solid elements, whose values rest on estimated surface energies, were 0.27 J/m² off (root mean square), but the 24 of a metal on a carbide, nitride or boride, mostly measured as liquid drops and then raised by 28% (the median by which the solid metals' calculated surface energies exceed their liquids' measured surface tensions), were 1.3 J/m² too high on average, and their differences hardly beat predicting none (1.15 against 1.26 J/m²). The work functions of 41 faces, nearly all of elements, were 0.31 eV off, and 0.11 eV too low on average. Works between other compounds, and the distance, are unchecked. About a fifth of the library was added after this comparison: most of its magnets, ordered alloys and semimetals, every crystal of over 24 atoms, and those with Pr, Nd or a noble gas.", "properties": {"work of separation": {"bar": "missed, with an error in a change of 1.18 J/m², against a bar of 0.45 and 1.44 for predicting no change", "least_change_taken_as_resolved": "1.45 J/m²"}, "contact potential": {"bar": "missed, with an error in a change of 0.41 eV, against a bar of 0.30 and 0.82 for predicting no change", "least_change_taken_as_resolved": "0.45 eV"}}}, "warnings": ["Nothing tests how far the two crystals would react in time, or whether this interface could be grown. Other faces, endings or oxygen contents can give very different values."], "caution": "Some of these results are doubtful; see the notes after them.", "substrate": {"formula": "TaO2", "space_group": "P4_2/mnm", "lattice_lengths_A": [4.948, 4.948, 2.853], "face": "(100)", "cells_in_the_ending": 1, "outer_planes_before_relaxing": "O, Ta at 1.1 Å, O at 2.1 Å, O at 2.5 Å", "on_the_relaxed_bare_face": "each element's outermost atom lies at a depth of 0.0 Å for O and 1.1 Å for Ta", "bare_work_function_eV": 4.33}, "film": {"formula": "Pd4Se", "space_group": "P-42_1c", "lattice_lengths_A": [5.255, 5.255, 5.677], "face": "(110)", "cells_in_the_ending": 1, "outer_planes_before_relaxing": "Pd₂, Pd₂ at 0.8 Å, Pd₂ at 1.7 Å, Se₂ at 2.2 Å", "on_the_relaxed_bare_face": "each element's outermost atom lies at a depth of 0.0 Å for Pd and 2.0 Å for Se", "note": "The lattice lengths are the unstrained crystal's, and the bare levels the strained film's.", "bare_work_function_eV": 4.67}, "fit": "2 cells of Pd₄Se(110) on 6 of TaO₂(100), with [001] along [001], in 84.7 Å² and 170 atoms; the film is strained by +0.5% and −0.1% in the plane and −0.1% along its normal", "values": {"work_of_separation_J_per_m2": 1.57, "shortest_distance_across_A": 2.11, "contact_potential_eV": 0.34}, "standard_errors": {}, "definitions": {"work_of_separation_J_per_m2": "The energy to part the interface into two relaxed slabs, with the film still strained.", "shortest_distance_across_A": "The shortest distance between an atom of the substrate and one of the film.", "contact_potential_eV": "The film's work function less the substrate's, on the bare faces that join."}, "search": ["the learned potential PET-MAD, with D3's dispersion, relaxed 30 placings of 3 pairs of endings, and has a work of separation of 1.55 J/m² for this one", "TaO₂ ends, before relaxing and in one cell of its face, in O, Ta at 1.1 Å, O at 2.1 Å, O at 2.5 Å", "Pd₄Se ends, before relaxing and in one cell of its face, in Pd₂, Pd₂ at 0.8 Å, Pd₂ at 1.7 Å, Se₂ at 2.2 Å"], "other_endings": ["in the same DFT with Pd₄Se ending in Pd₂, Pd₂ at 1.0 Å, Se₂ at 1.5 Å, Pd₂ at 2.0 Å, which ranks 0.21 J/m² behind: contact potential +0.44 eV and work of separation 1.29 J/m², with a bare work function of 4.77 eV for Pd₄Se and Pd–O nearest across (its joined cell's furthest atom, of Pd, moved 1.96 Å; less sure, for a rearranged joined cell)", "in the same DFT with Pd₄Se ending in Pd₂, Se₂ at 0.5 Å, Pd₂ at 1.0 Å, Pd₂ at 2.0 Å, which ranks 0.86 J/m² behind: contact potential +0.65 eV and work of separation 0.70 J/m², with a bare work function of 4.98 eV for Pd₄Se and Pd–O nearest across (its joined cell's furthest atom, of Ta, moved 0.93 Å)"], "bonding": "shortest distance across 2.11 Å (Pd–O, the film's atom first); contacts within 1.17 times their covalent radii and 0.7 Å of both atoms' shortest: Pd–O 4.7 per nm² at 2.11–2.35 Å, Pd–Ta 14.2 per nm² at 2.59–2.82 Å", "structure": {"cell_A": [[5.707, 0.0, 0.0], [0.0, 14.844, 0.0], [0.0, 0.0, 40.32]], "symbols": "O Ta O O Ta O O Ta O O Ta O O Ta O O Ta O O Ta O O Ta O O Ta O O Ta O O Ta O O Ta O O Ta O O Ta O O Ta O O Ta O O Ta O O Ta O O Ta O O Ta O O Ta O O Ta O O Ta O O Ta O O Ta O O Ta O O Ta O O Ta O O Ta O O Ta O Pd Pd Se Se Pd Pd Pd Pd Pd Pd Pd Pd Se Se Pd Pd Pd Pd Pd Pd Pd Pd Se Se Pd Pd Pd Pd Pd Pd Pd Pd Se Se Pd Pd Pd Pd Pd Pd Pd Pd Se Se Pd Pd Pd Pd Pd Pd Pd Pd Se Se Pd Pd Pd Pd Pd Pd Pd Pd Se Se Pd Pd Pd Pd Pd Pd Pd Pd Se Se Pd Pd Pd Pd Pd Pd", "substrate_atoms": 90, "positions_from_the_learned_potential_A": [[1.43, 0.39, 6.94], [0.0, 14.79, 8.18], [1.43, 3.62, 8.87], [5.7, 1.28, 9.53], [1.43, 2.45, 10.56], [5.7, 3.62, 11.53], [1.42, 1.1, 11.98], [0.0, 0.0, 13.02], [1.42, 3.87, 14.11], [0.01, 1.37, 14.44], [1.34, 2.47, 15.58], [5.68, 3.56, 16.68], [1.39, 1.0, 16.99], [5.66, 14.8, 18.13], [1.46, 5.7, 19.15], [1.43, 5.33, 6.94], [0.0, 4.9, 8.18], [1.43, 8.56, 8.87], [5.7, 6.23, 9.53], [1.43, 7.4, 10.56], [5.7, 8.56, 11.53], [1.42, 6.05, 11.98], [0.0, 4.95, 13.02], [1.43, 8.77, 13.94], [0.01, 6.43, 14.36], [1.47, 7.44, 15.44], [0.0, 8.53, 16.28], [1.43, 5.91, 16.7], [5.7, 5.13, 17.95], [1.46, 8.61, 18.36], [1.43, 10.28, 6.94], [0.0, 9.84, 8.18], [1.43, 13.51, 8.87], [5.7, 11.18, 9.53], [1.43, 12.35, 10.56], [5.7, 13.51, 11.53], [1.42, 11.0, 11.98], [0.0, 9.9, 13.02], [1.43, 13.7, 13.97], [5.69, 11.29, 14.4], [1.36, 12.37, 15.49], [5.7, 13.53, 16.41], [1.41, 10.9, 16.85], [0.02, 9.87, 18.01], [1.41, 13.55, 18.57], [4.28, 0.39, 6.94], [2.86, 14.79, 8.18], [4.28, 3.62, 8.87], [2.85, 1.28, 9.53], [4.28, 2.45, 10.56], [2.85, 3.62, 11.53], [4.28, 1.1, 11.98], [2.85, 0.0, 13.02], [4.29, 3.86, 14.09], [2.83, 1.41, 14.5], [4.36, 2.45, 15.58], [2.86, 3.49, 16.6], [4.27, 0.97, 16.94], [2.8, 14.79, 18.05], [4.28, 5.92, 19.06], [4.28, 5.33, 6.94], [2.86, 4.9, 8.18], [4.28, 8.56, 8.87], [2.85, 6.23, 9.53], [4.28, 7.4, 10.56], [2.85, 8.56, 11.53], [4.28, 6.05, 11.98], [2.85, 4.95, 13.02], [4.28, 8.76, 13.92], [2.85, 6.41, 14.32], [4.24, 7.44, 15.43], [2.86, 8.63, 16.27], [4.28, 5.89, 16.65], [2.89, 5.05, 17.93], [4.28, 8.62, 18.37], [4.28, 10.28, 6.94], [2.86, 9.84, 8.18], [4.28, 13.51, 8.87], [2.85, 11.18, 9.53], [4.28, 12.35, 10.56], [2.85, 13.51, 11.53], [4.28, 11.0, 11.98], [2.85, 9.9, 13.02], [4.28, 13.7, 13.98], [2.85, 11.31, 14.44], [4.33, 12.37, 15.49], [2.84, 13.46, 16.36], [4.31, 10.9, 16.87], [2.87, 9.9, 17.98], [4.24, 13.57, 18.55], [2.23, 6.66, 33.38], [5.08, 5.82, 33.37], [0.24, 8.13, 33.24], [3.1, 4.35, 33.25], [2.17, 2.18, 32.59], [5.02, 2.89, 32.59], [4.05, 7.68, 31.62], [1.2, 4.8, 31.61], [3.97, 4.86, 30.91], [1.12, 7.63, 30.92], [2.19, 2.89, 29.88], [5.05, 2.16, 29.88], [0.2, 4.4, 29.42], [3.05, 8.08, 29.42], [2.17, 5.86, 28.91], [5.03, 6.63, 28.91], [3.95, 3.87, 27.95], [1.09, 1.19, 27.94], [3.95, 1.18, 27.18], [1.1, 3.88, 27.18], [2.18, 6.62, 26.22], [5.03, 5.86, 26.22], [0.21, 8.09, 25.7], [3.07, 4.39, 25.71], [2.17, 2.16, 25.19], [5.03, 2.91, 25.19], [3.99, 7.72, 24.17], [1.13, 4.75, 24.22], [4.02, 4.95, 23.51], [1.11, 7.4, 23.54], [2.3, 2.91, 22.32], [5.16, 2.11, 22.41], [0.17, 4.37, 21.98], [2.94, 7.9, 22.01], [2.22, 5.65, 21.54], [5.05, 6.73, 21.53], [4.2, 3.91, 20.06], [1.26, 0.98, 20.21], [4.13, 1.37, 19.83], [1.45, 3.46, 19.59], [2.23, 14.09, 33.38], [5.08, 13.24, 33.37], [0.24, 0.71, 33.24], [3.1, 11.78, 33.25], [2.17, 9.6, 32.59], [5.02, 10.31, 32.59], [4.05, 0.26, 31.62], [1.2, 12.22, 31.61], [3.97, 12.28, 30.91], [1.12, 0.21, 30.92], [2.19, 10.32, 29.88], [5.05, 9.59, 29.88], [0.2, 11.82, 29.42], [3.05, 0.66, 29.42], [2.17, 13.28, 28.91], [5.03, 14.05, 28.91], [3.95, 11.3, 27.95], [1.09, 8.61, 27.94], [3.95, 8.6, 27.18], [1.1, 11.3, 27.18], [2.18, 14.04, 26.22], [5.03, 13.28, 26.22], [0.21, 0.67, 25.7], [3.07, 11.81, 25.71], [2.17, 9.58, 25.19], [5.03, 10.33, 25.19], [3.96, 0.22, 24.27], [1.19, 12.21, 24.17], [4.14, 12.42, 23.52], [1.11, 0.09, 23.49], [2.64, 10.39, 22.44], [5.5, 9.69, 22.69], [0.26, 11.89, 21.89], [3.09, 0.64, 22.06], [2.33, 13.21, 21.57], [5.1, 14.11, 21.38], [4.31, 11.67, 19.68], [1.16, 8.83, 20.56], [4.15, 9.22, 20.43], [1.51, 11.39, 19.68]], "relaxed_positions_A": [[1.43, 0.39, 6.94], [0.0, 14.79, 8.18], [1.43, 3.62, 8.87], [5.7, 1.28, 9.53], [1.43, 2.45, 10.56], [5.7, 3.62, 11.53], [1.42, 1.1, 11.98], [0.0, 0.0, 13.02], [1.43, 3.87, 14.12], [0.02, 1.34, 14.45], [1.34, 2.47, 15.58], [5.7, 3.55, 16.7], [1.39, 0.98, 16.98], [5.67, 14.85, 18.16], [1.45, 5.84, 19.06], [1.43, 5.33, 6.94], [0.0, 4.9, 8.18], [1.43, 8.56, 8.87], [5.7, 6.23, 9.53], [1.43, 7.4, 10.56], [5.7, 8.56, 11.53], [1.42, 6.05, 11.98], [0.0, 4.95, 13.02], [1.43, 8.78, 13.99], [0.02, 6.43, 14.34], [1.43, 7.4, 15.46], [-0.0, 8.47, 16.32], [1.44, 5.83, 16.65], [5.71, 5.11, 18.02], [1.43, 8.67, 18.4], [1.43, 10.28, 6.94], [0.0, 9.84, 8.18], [1.43, 13.51, 8.87], [5.7, 11.18, 9.53], [1.43, 12.35, 10.56], [5.7, 13.51, 11.53], [1.42, 11.0, 11.98], [0.0, 9.9, 13.02], [1.43, 13.67, 13.98], [5.7, 11.29, 14.45], [1.42, 12.37, 15.48], [5.7, 13.42, 16.39], [1.43, 10.88, 16.85], [0.02, 9.97, 18.05], [1.41, 13.61, 18.55], [4.28, 0.39, 6.94], [2.86, 14.79, 8.18], [4.28, 3.62, 8.87], [2.85, 1.28, 9.53], [4.28, 2.45, 10.56], [2.85, 3.62, 11.53], [4.28, 1.1, 11.98], [2.85, 0.0, 13.02], [4.28, 3.86, 14.1], [2.84, 1.38, 14.49], [4.36, 2.46, 15.58], [2.86, 3.48, 16.61], [4.28, 0.96, 16.93], [2.81, 14.85, 18.09], [4.27, 5.94, 19.01], [4.28, 5.33, 6.94], [2.86, 4.9, 8.18], [4.28, 8.56, 8.87], [2.85, 6.23, 9.53], [4.28, 7.4, 10.56], [2.85, 8.56, 11.53], [4.28, 6.05, 11.98], [2.85, 4.95, 13.02], [4.28, 8.77, 13.97], [2.84, 6.43, 14.34], [4.29, 7.39, 15.44], [2.87, 8.46, 16.33], [4.28, 5.82, 16.62], [2.87, 5.03, 17.98], [4.3, 8.7, 18.42], [4.28, 10.28, 6.94], [2.86, 9.84, 8.18], [4.28, 13.51, 8.87], [2.85, 11.18, 9.53], [4.28, 12.35, 10.56], [2.85, 13.51, 11.53], [4.28, 11.0, 11.98], [2.85, 9.9, 13.02], [4.28, 13.68, 13.98], [2.85, 11.29, 14.45], [4.28, 12.36, 15.49], [2.84, 13.44, 16.37], [4.28, 10.87, 16.83], [2.86, 9.94, 18.03], [4.24, 13.59, 18.52], [2.3, 6.6, 33.46], [5.15, 5.75, 33.45], [0.31, 8.07, 33.32], [3.17, 4.29, 33.33], [2.24, 2.12, 32.67], [5.09, 2.82, 32.67], [4.12, 7.62, 31.7], [1.27, 4.74, 31.7], [4.04, 4.79, 31.0], [1.19, 7.56, 31.0], [2.26, 2.83, 29.96], [5.12, 2.1, 29.96], [0.27, 4.34, 29.5], [3.12, 8.02, 29.5], [2.24, 5.79, 28.99], [5.1, 6.56, 28.99], [4.02, 3.81, 28.03], [1.16, 1.12, 28.03], [4.02, 1.12, 27.26], [1.17, 3.81, 27.26], [2.25, 6.55, 26.3], [5.1, 5.8, 26.3], [0.28, 8.03, 25.79], [3.14, 4.32, 25.79], [2.24, 2.09, 25.27], [5.1, 2.84, 25.27], [4.04, 7.55, 24.3], [1.18, 4.72, 24.27], [4.08, 4.81, 23.55], [1.19, 7.39, 23.62], [2.25, 2.83, 22.4], [5.1, 2.1, 22.48], [0.22, 4.35, 21.97], [3.03, 7.86, 22.12], [2.32, 5.6, 21.62], [5.12, 6.69, 21.63], [4.31, 3.79, 19.93], [1.24, 0.97, 20.23], [4.12, 1.27, 19.93], [1.53, 3.48, 19.66], [2.3, 14.02, 33.46], [5.15, 13.17, 33.45], [0.31, 0.64, 33.32], [3.17, 11.71, 33.33], [2.24, 9.54, 32.67], [5.09, 10.25, 32.67], [4.12, 0.2, 31.7], [1.27, 12.16, 31.7], [4.04, 12.21, 31.0], [1.19, 0.14, 31.0], [2.26, 10.25, 29.96], [5.12, 9.52, 29.96], [0.27, 11.76, 29.5], [3.12, 0.59, 29.5], [2.24, 13.21, 28.99], [5.1, 13.98, 28.99], [4.02, 11.23, 28.03], [1.16, 8.54, 28.03], [4.02, 8.54, 27.26], [1.17, 11.24, 27.26], [2.25, 13.98, 26.3], [5.1, 13.22, 26.3], [0.28, 0.61, 25.79], [3.14, 11.74, 25.79], [2.24, 9.51, 25.27], [5.1, 10.26, 25.27], [4.01, 0.13, 24.35], [1.22, 12.2, 24.28], [4.14, 12.31, 23.59], [1.14, 0.09, 23.56], [2.57, 10.27, 22.57], [5.43, 9.57, 22.75], [0.29, 11.82, 22.02], [3.11, 0.55, 22.14], [2.33, 13.14, 21.67], [5.13, 14.05, 21.51], [4.32, 11.65, 19.67], [1.22, 8.66, 20.63], [4.15, 9.2, 20.46], [1.51, 11.24, 19.85]], "largest_force_eV_per_A": 0.063}, "notes_on_the_results": {"warnings": ["The joined cell has rearranged, moving an atom of O in TaO₂ by 2.1 Å, and another search could end elsewhere."]}, "run_times": ["structure search with the learned potential PET-MAD and D3 (170 atoms): 403 s on 16 vCPUs (AMD EPYC).", "r²SCAN+rVV10 relaxation of a slab in our DFT code, 11 runs (80 to 170 atoms): 236 to 3,783 s each on 16 vCPUs (Intel Xeon).", "r²SCAN+rVV10 single point of a slab in our DFT code, 7 runs (80 to 170 atoms): 99 to 1,485 s each on 16 vCPUs (Intel Xeon)."]}